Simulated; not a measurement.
{"formula": "CaSn2O5", "space_group": "P-1", "property": "Seebeck coefficient against doping and temperature", "of": {"carriers": "holes"}, "method": {"name": "Boltzmann equation at a constant relaxation time, on r²SCAN's bands with spin–orbit coupling", "program": "The DFT code and BoltzTraP2 26.3.1", "known_error": "In our only tests with gaps over 1 eV in r²SCAN, on three oxides and TiCoSb, whose gaps reach 2.2 eV, it fell short of all 14 measured coefficients, typically by a third."}, "notes": ["BoltzTraP2 interpolated the bands from 270 k-points that symmetry leaves distinct, and misses further points near the edges by about 2 meV.", "Each mass is that of one parabolic band with as many holes and the same conductivity or Seebeck coefficient.", "The values without an axis are for grains of all orientations side by side. In so low a symmetry the axes are the conductivity's principal ones, which are found anew at each doping and temperature.", "While one sign of carrier conducts, the coefficient depends on how the relaxation time changes with energy, and not on its length. The second set of values has scattering in proportion to the density of states, which in doped crystals missed measurements by more, nearly always falling short, and sometimes had the wrong sign.", "Doping only moves the Fermi level in the static crystal's bands, which is crude at 10²¹ per cm³. Phonon drag and polarons are left out, and whether the crystal can be so doped or so heated isn't calculated.", "The remaining notes are on the crystal's structure and ground state.", "The gap of an oxide of Zn, Cd, In or tetravalent Sn in r²SCAN is often half the real one."], "caution": "Some of these results are doubtful; see the notes after them.", "values": {"net_doping_per_cm3": [1e+18, 1e+19, 1e+20, 1e+21], "seebeck_coefficient_microvolt_per_K": {"300 K": [743, 544, 348, 164], "600 K": [811, 612, 414, 217], "900 K": [845, 646, 448, 250]}, "seebeck_coefficient_with_scattering_by_density_of_states_microvolt_per_K": {"300 K": [650, 452, 259, 102], "600 K": [762, 563, 366, 177], "900 K": [811, 613, 415, 220]}, "seebeck_coefficient_by_axis_microvolt_per_K": {"best conducting": {"300 K": [753, 555, 358, 169], "600 K": [810, 612, 413, 215], "900 K": [840, 642, 444, 245]}, "second": {"300 K": [734, 536, 340, 162], "600 K": [814, 616, 418, 222], "900 K": [850, 652, 454, 256]}, "third": {"300 K": [723, 524, 329, 149], "600 K": [806, 608, 410, 216], "900 K": [851, 653, 455, 259]}}, "conductivity_over_relaxation_time_1e18_per_ohm_m_s": {"300 K": [0.0066, 0.066, 0.64, 5.6], "600 K": [0.0042, 0.042, 0.42, 3.9], "900 K": [0.003, 0.03, 0.3, 2.9]}, "conductivity_over_relaxation_time_by_axis_1e18_per_ohm_m_s": {"best conducting": {"300 K": [0.011, 0.11, 1.1, 9.9], "600 K": [0.0073, 0.073, 0.72, 6.7], "900 K": [0.0052, 0.052, 0.52, 4.9]}, "second": {"300 K": [0.0053, 0.052, 0.51, 4.3], "600 K": [0.0033, 0.033, 0.33, 3.1], "900 K": [0.0025, 0.025, 0.24, 2.3]}, "third": {"300 K": [0.0035, 0.035, 0.34, 2.7], "600 K": [0.002, 0.02, 0.2, 1.8], "900 K": [0.0015, 0.015, 0.15, 1.4]}}, "fermi_level_below_the_valence_band_top_eV": {"300 K": [-0.16, -0.1, -0.04, 0.03], "600 K": [-0.38, -0.26, -0.14, -0.02], "900 K": [-0.63, -0.45, -0.27, -0.08]}, "conductivity_mass_in_electron_masses": {"300 K": [4.3, 4.3, 4.4, 5.0], "600 K": [6.7, 6.7, 6.8, 7.3], "900 K": [9.3, 9.3, 9.3, 9.9]}, "seebeck_mass_in_electron_masses": {"300 K": [6.9, 6.9, 6.9, 7.0], "600 K": [5.8, 5.8, 5.8, 5.5], "900 K": [5.1, 5.1, 5.0, 4.9]}, "highest_power_factor_over_relaxation_time_1e10_W_per_m_K2_s": {"300 K": 15, "600 K": 18, "900 K": 18}, "doping_at_that_power_factor_per_cm3": {"300 K": 9e+20, "600 K": 1e+21, "900 K": 1e+21}, "seebeck_coefficient_at_that_power_factor_microvolt_per_K": {"300 K": 173, "600 K": 217, "900 K": 250}, "gap_of_these_bands_eV": 2.5}, "structure": {"cell": {"a": 5.417, "b": 6.108, "c": 7.461, "alpha": 108.29, "beta": 92.13, "gamma": 114.24}, "sites": [["Ca", "2i", 0.3464, 0.7024, 0.2499], ["Sn", "1a", 0, 0, 0], ["Sn", "1b", 0, 0, 0.5], ["Sn", "2i", 0.3706, 0.7363, 0.7628], ["O", "2i", 0.0256, 0.669, 0.871], ["O", "2i", 0.2032, 0.0309, 0.2626], ["O", "2i", 0.263, 0.8581, 0.5656], ["O", "2i", 0.3036, 0.371, 0.6477], ["O", "2i", 0.407, 0.1786, 0.9767]], "relaxed_in": "r²SCAN", "starting_structure": "a guess, made by putting other elements into another crystal's structure, and relaxing or resizing it with learned potentials"}, "ground_state": {"method": "r²SCAN", "program": "dft", "energy_above_hull_meV_per_atom": 68, "magnetic_order": "none"}, "notes_on_the_results": {"notes": ["The bands have a gap of 2.50 eV, against a gap of 2.50 eV without spin–orbit coupling.", "Within 0.3 eV of their top, the valence bands have maxima at a point near k = (0.06, 0.51, −0.33) (2 valleys), at the zone-boundary point k = (0.5, −0.5, 0) (one valley, 0.02 eV lower), at Γ (one valley, 0.19 eV lower) and at a point near k = (0.48, −0.01, 0.18) (2 valleys, 0.27 eV lower). Here k is in the reciprocal axes of the conventional cell. Valleys with a barrier of under 15 meV between them count as one.", "The highest power factor is sought among the dopings of 10¹⁷ to 10²¹ per cm³ that give the coefficient the carriers' own sign, and leave the Fermi level within 0.5 eV of the gap. At 600 and 900 K it is still rising at one of those limits.", "The remaining notes are on the crystal's structure and ground state.", "Learned potentials relaxed some other structures of this formula and put them higher, and DFT didn't calculate them, so one may still be lower."]}, "run_times": {"this_property": ["r²SCAN+SOC single point with band energies, 3 runs (16 atoms, 60 k-points): from 29 s (bands at 62 k-points) to 46 s (bands at 148 k-points) on 16 vCPUs (AMD EPYC), summing to 1.9 min.", "BoltzTraP2, band interpolation and Boltzmann transport (16 atoms, 14 bands, 270 irreducible k-points): 10 s on 4 vCPUs (AMD EPYC).", "BoltzTraP2, band interpolation and search for valleys (16 atoms, 14 bands, 270 irreducible k-points): 5 s on 4 vCPUs (AMD EPYC).", "Together these used 31 vCPU-minutes."]}}